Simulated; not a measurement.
{"material": "amorphous Hf₆₈Zr₁₇Al₁₀Si₅ oxide", "nominal_atomic_percent": {"Al": 3.39, "Hf": 23.05, "O": 66.1, "Si": 1.69, "Zr": 5.76}, "how_its_cells_were_made": "The learned potential PET-MAD-S 1.6 cooled 6 melts of about 100 atoms (starting temperature 4300 to 4500 K) at 94 to 99 K/ps, with its pressure corrected to DFT's, to 45% of their starting temperature, and then to 300 K in a few ps. VASP, in r²SCAN+rVV10 without spin, then relaxed each glass's atoms and volume at 0 K. Springs kept the hot anions from pairing. So fast a quench leaves more disorder than a real glass has, and the composition may really crystallise or unmix.", "cell": "Number 2 of 6. One cell's values scatter about the glass's.", "atoms_in_the_cell": {"Al": 2, "Hf": 23, "O": 65, "Si": 2, "Zr": 6}, "structure": {"method": "A learned potential's quench, last relaxed in r²SCAN+rVV10 by our DFT code.", "cubic_cell_side_angstrom": 10.505, "positions_angstrom": {"Al": [[1.28, 7.4, 1.17], [7.96, 7.71, 1.62]], "Hf": [[6.74, 4.04, 4.55], [1.08, 8.15, 4.38], [6.82, 7.48, 4.9], [6.54, 5.24, 9.77], [9.34, 5.51, 3.33], [8.11, 2.67, 0.43], [10.47, 8.34, 8.93], [5.72, 1.53, 6.26], [4.66, 2.89, 1.61], [1.94, 0.48, 2.79], [2.94, 5.69, 9.6], [8.84, 6.14, 7.13], [4.61, 8.46, 8.09], [7.86, 0.07, 8.86], [2.13, 0.06, 10.13], [1.71, 0.46, 6.73], [5.07, 5.53, 6.86], [9.75, 10.15, 1.34], [5.22, 10.46, 0.26], [9.59, 5.54, 0.19], [2.91, 3.11, 4.64], [1.44, 3.62, 1.66], [10.24, 2.39, 4.77]], "O": [[0.48, 2.48, 2.95], [5.49, 5.8, 4.78], [0.04, 1.65, 6.77], [0.39, 7.02, 7.32], [7.27, 9.47, 4.61], [4.66, 4.5, 8.7], [8.61, 4.34, 1.67], [3.18, 10.24, 1.42], [1.48, 9.65, 8.32], [7.98, 9.4, 2.1], [0.5, 9.59, 5.74], [4.88, 8.21, 4.3], [3.9, 1.65, 10.42], [7.75, 6.83, 3.16], [0.98, 6.4, 10.12], [3.82, 9.59, 6.55], [3.8, 9.66, 9.48], [5.48, 8.67, 1.17], [3.02, 7.34, 0.46], [8.98, 9.4, 10.17], [10.5, 6.44, 4.69], [0.27, 3.7, 10.43], [1.17, 3.84, 5.33], [8.65, 1.34, 1.86], [5.65, 1.15, 2.02], [9.75, 7.31, 1.49], [5.88, 3.6, 6.29], [5.02, 6.74, 9.9], [3.45, 4.77, 5.79], [5.37, 1.63, 8.22], [5.06, 3.61, 3.43], [9.16, 1.75, 9.33], [0.42, 5.28, 1.99], [6.93, 5.59, 7.85], [0.88, 0.98, 0.97], [3.49, 2.02, 6.51], [8.87, 3.76, 4.24], [1.85, 1.64, 8.66], [7.42, 0.55, 6.88], [6.92, 1.04, 10.36], [5.73, 7.5, 6.73], [4.99, 0.38, 4.68], [3.16, 4.14, 0.47], [7.84, 5.61, 5.38], [6.21, 9.39, 9.0], [1.74, 1.35, 4.78], [1.98, 4.36, 8.24], [9.1, 6.8, 9.05], [8.45, 7.89, 6.12], [9.36, 9.62, 7.83], [0.39, 9.58, 2.92], [2.98, 2.26, 2.6], [9.12, 0.76, 4.4], [2.48, 7.07, 5.33], [2.03, 7.35, 2.78], [10.02, 4.47, 7.21], [8.37, 4.26, 9.58], [6.21, 3.6, 0.47], [4.76, 6.29, 2.08], [6.9, 2.04, 4.61], [0.9, 8.97, 0.26], [7.48, 6.49, 0.47], [2.71, 9.6, 4.19], [2.58, 4.62, 3.23], [3.45, 6.69, 7.85]], "Si": [[4.61, 7.36, 0.89], [4.16, 9.51, 4.9]], "Zr": [[0.08, 2.99, 8.47], [3.75, 2.65, 8.59], [3.64, 6.21, 3.78], [7.23, 0.51, 3.28], [8.89, 9.89, 5.9], [1.5, 5.55, 6.48]]}}, "density": {"method": "The volume that VASP's r²SCAN+rVV10 gave after the learned potential's quench.", "known_error": "It was 4% from the measured density (root mean square) in 45 oxide glasses and dense films.", "g_per_cm3": 8.31}, "thermal_conductivity": {"method": "Calculated by the harmonic theory of Allen and Feldman, in r²SCAN+rVV10 without spin, by our plane-wave PAW DFT code. That relaxed the cell's atoms again at its volume, to 0.003 eV/Å, and found its force constants by perturbation theory, at 500 eV and Γ. They were interpolated to 4×4×4 wavevectors, with the long-ranged forces of the Born charges. A mode's diffusivity sums its couplings to the others by the heat flux, and we gave that sum's delta function a Gaussian's standard deviation of 1.2 meV, which is four spacings of the lower half of the modes. The modes have Bose–Einstein statistics, and the structure is frozen at every temperature. Anharmonicity, the long free paths of sound waves, any electrons' heat and a film's interfaces are left out.", "known_error": "It usually reads low, and it failed its check on films. For about 55 bulk oxide glasses at room temperature, it gave a median 0.8 of the measured value, and 0.65 to 1.1 for eight in ten. About a quarter of those were measured as diffusivities, which we multiplied by our own heat capacities. For 19 oxide and nitride films the median was 0.8 too, but that range was 0.5 to 1.6, and it predicted the changes between one laboratory's films no better than assuming none. In–Zn and In–Ga–Zn oxides read 0.45 to 0.75, and no oxide of Hf or Zr could be checked. Other temperatures are nearly unchecked, and the cold values can be much lower still, as Si₃N₄'s was at 100 K.", "cautions": ["Some of these results are doubtful; see the notes after them."], "at_300_k_w_per_m_k": 0.917, "along_x_y_and_z_at_300_k_w_per_m_k": [0.91, 0.897, 0.944], "by_temperature_w_per_m_k": {"100 K": 0.438, "150 K": 0.615, "200 K": 0.749, "250 K": 0.847, "300 K": 0.917, "400 K": 1.0, "500 K": 1.05, "600 K": 1.08}, "notes_on_the_results": {"cautions": ["In this cell, some interpolated modes away from Γ are imaginary, and are left out."]}}, "dielectric_response": {"method": "Perturbation theory in r²SCAN+rVV10 by our DFT code, on a shifted 2×2×2 mesh, with the ions' part from the harmonic modes at Γ. One soft mode can dominate that part in a cell.", "known_error": "These weren't themselves checked against measurements. In 356 oxide cells both constants were a median 2% above those of a method in VASP, whose static constant erred by about 25% against measured oxides. That one was 1.6 to 1.8 times too high for five of nine films with much La or Zr, and only 0.4 to 0.6 of the four highest measured constants, those of Nb₂O₅, SrTa₂O₆, LaLuO₃ and a bismuth borate.", "electronic_dielectric_constant": 4.39, "static_dielectric_constant": 21.9, "mean_born_charges_e": {"Al": 3.23, "Hf": 5.05, "O": -2.48, "Si": 3.56, "Zr": 5.21}}, "run_times": ["r²SCAN+rVV10 relaxation, perturbation theory with a field and Allen–Feldman sums in our DFT code (98 atoms): 700 s on 16 vCPUs (AMD EPYC)."]}